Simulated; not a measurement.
{"formula": "GeTe2", "space_group": "C2/c", "property": "surface energy and work function", "of": {"face": "(0 0 1)", "terminations": ["Ge, with Te at 0.72 Å beneath it as cut", "Te, with Te at 1.37 Å beneath it as cut"]}, "method": {"name": "r²SCAN+rVV10 on a slab", "program": "dft", "known_error": "In our r²SCAN tests, work functions were 0.2 eV too low on average and up to 0.7 (37 faces of 16 crystals), and five elements' mean surface energies within 21% of measurement; compounds' are untested."}, "notes": ["The surface stress is rough: in our test on one face of a metal, it went from 0.8 to 1.9 N/m with the mesh and the thickness.", "Layers, chains or molecules can stay where the learned potential left them, with forces under the limit, so the outer atoms' moves are unsure.", "The cut breaks 5.3 Ge–Te (2.60 to 2.61 Å) bonds per nm², for the two new faces together.", "The slab's two sides differ, so its energy and stress are their means, and any pair of numbers is in the order of the terminations.", "The slab is bare and stoichiometric. A learned potential (PET-OMat) chose its cut and starting positions, from which r²SCAN+rVV10 relaxed it, with its middle held. A reconstruction may have been missed, and no other thickness was tried.", "The values leave out spin–orbit coupling."], "caution": "Some of these results are doubtful; see the notes after them.", "structure": {"cell": {"a": 11.08, "b": 6.756, "c": 6.626, "beta": 122.22}, "sites": [["Ge", "4e", 0, -0.0011, 0.25], ["Te", "8f", 0.1389, 0.2271, 0.6222]], "relaxed_in": "r²SCAN+rVV10", "starting_structure": "a calculated one from the Alexandria database", "slab": {"atoms": 18, "thickness_A": 16.8, "surface_cell": {"a": 6.49, "b": 6.49, "gamma": 117.3}}}, "values": {"mean_surface_energy_J_per_m2": 0.39, "work_function_eV": [5.22, 5.16], "mean_tensile_surface_stress_averaged_over_directions_N_per_m": 0.6, "outer_atoms_move_out_from_slab_middle_A": [{"Ge": -0.99}, {"Te": -0.22}]}, "ground_state": {"method": "r²SCAN+rVV10", "program": "dft", "energy_above_hull_meV_per_atom": 60, "magnetic_order": "none"}, "notes_on_the_results": {"notes": ["Relaxing forms new Ge–Te bonds of 2.87 Å in place of severed ones.", "It moves Ge atoms by up to 1.6 Å, so the values are of a face that has rearranged, and may no longer end as it was cut.", "Another cut of this face, which the learned potential puts about as low or lower, wasn't calculated to the end or failed a check.", "The remaining notes are on the crystal's structure and ground state.", "Another structure of this formula, one built by analogy with a form of GeSe₂, in space group I-42d, whose strongest bonds, judged by their lengths, form a three-dimensional network, lies 35 meV per atom below the crystal."]}, "run_times": {"this_property": ["The learned potential PET-OMat, first guess at the structure, which DFT may not use (6 atoms): 9 s on 4 vCPUs (Intel Xeon).", "The learned potential PET-OMat, screening and relaxations of candidate slabs, 3 runs (at most 112 atoms): from 45 s (1 face) to 3.0 min (13 faces) on 16 vCPUs (AMD EPYC), summing to 4.9 min.", "r²SCAN+rVV10 relaxation in a fixed cell, 5 runs (cell with vacuum): from 24 s (18 atoms, 36 k-points, 5 steps) to 5.5 min (36 atoms, 24 k-points, 10 steps) on 16 vCPUs, summing to 11 min.", "r²SCAN+rVV10 single point, 10 runs: from 13 s (6 atoms, 972 k-points) to 2.1 min (36 atoms, 40 k-points, cell with vacuum) on 16 vCPUs, summing to 7.9 min.", "r²SCAN+rVV10 single point with band energies, 2 runs (18 atoms, cell with vacuum): 62 s (72 k-points, bands at 16 k-points) and 99 s (81 k-points, bands at 20 k-points) on 16 vCPUs (Intel Xeon).", "Together these used 7.0 vCPU-hours.", "These runs were for 5 cuts of its faces together."]}}